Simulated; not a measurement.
{"formula": "Al2SnO4F2", "space_group": "Pnma", "property": "lattice thermal conductivity", "of": {"temperature_K": 600}, "method": {"name": "the phonons' Boltzmann equation with three-phonon, four-phonon and isotope scattering, and wave-like tunnelling between branches, on forces from r²SCAN", "program": "The DFT code, phono3py 4.13 and FourPhonon 1.3, with our own scripts for the force constants", "known_error": "In our test of r²SCAN near 300 K on 44 crystals that are bonded in three dimensions, it lay typically 13% above single crystals' measured values and 50% above polycrystals', and one in ten was off by a factor of 2."}, "notes": ["The crystal is taken as perfectly ordered, and any mixing of its elements on one kind of site, as in a solid solution, would usually lower the conductivity, and greatly if their masses differ widely.", "The conductivity is a mean over directions, for the perfect lattice as it is at 0 K, whether or not that survives to this temperature.", "The force constants were fitted to the forces in 40 randomly displaced supercells, with Born charges found by perturbation theory with r²SCAN.", "The strongest bonds set the cubic forces' share, which says little of a loosely held atom.", "The carriers' medians are weighted by the heat that each mode carries, and that of the free path needn't be the product of the other two. These medians follow whichever modes still carry the heat, so more scattering can raise them.", "Branches are counted from the lowest at each wavevector.", "The phonons' mesh has 175 wavevectors, and a listed mode's share of the heat is that of all its equivalent wavevectors together. The modes nearest Γ also stand for the longer waves that the mesh misses, so their shares, and those of the lowest frequencies, depend on the mesh.", "Tunnelling between branches is in the conductivity, and is left out of the shares of the heat and of the medians.", "Wavevectors q are in the reciprocal axes of the conventional cell.", "The values leave out spin–orbit coupling.", "The remaining notes are on the crystal's structure and ground state.", "The gap in r²SCAN is typically 20 to 30% too narrow, by our tests."], "structure": {"cell": {"a": 9.38, "b": 8.683, "c": 4.948}, "sites": [["Al", "8d", 0.1293, 0.0812, 0.0737], ["Sn", "4c", 0.4385, 0.25, 0.9156], ["O", "4c", 0.0401, 0.25, 0.2464], ["O", "4c", 0.2309, 0.25, 0.9363], ["O", "8d", 0.0089, 0.5708, 0.2042], ["F", "8d", 0.2464, 0.5492, 0.8643]], "relaxed_in": "r²SCAN", "starting_structure": "a calculated one from the Open Quantum Materials Database"}, "values": {"conductivity_W_per_m_K": 4.2, "conductivity_by_axis_W_per_m_K": {"a": 4.1, "b": 4.7, "c": 3.9}, "isotopically_pure_conductivity_W_per_m_K": 4.2, "conductivity_in_100_nm_grains_W_per_m_K": 3.4, "conductivity_by_axis_within_one_100_nm_grain_W_per_m_K": {"a": 3.4, "b": 3.8, "c": 3.2}, "frequency_below_which_heat_is_carried_in_100_nm_grains_cm-1": {"50%": 84, "90%": 346}, "percent_of_heat_by_the_lowest_three_branches_in_100_nm_grains": 56, "lattice_thermal_diffusivity_mm2_per_s": 1.3, "isochoric_heat_capacity_MJ_per_m3_K": 3.35, "heat_carriers": {"median_free_path_nm": 17, "median_speed_km_per_s": 3.3, "median_lifetime_ps": 5.4, "percent_of_heat_capacity_that_carries_half_the_heat": 0.77}, "frequency_below_which_heat_is_carried_cm-1": {"50%": 73, "90%": 313}, "percent_of_heat_by_frequency_cm-1": {"0 to 50": 27, "50 to 100": 40, "100 to 150": 10, "150 to 200": 5, "200 to 250": 4, "250 to 300": 3, "300 to 350": 3, "350 to 400": 2, "400 to 450": 1, "over 450": 5}, "percent_of_heat_by_branch": {"1": 21, "2": 23, "3": 20, "4": 3, "5": 4, "6": 1, "7 to 108": 27}, "modes_that_carry_the_most_heat": [{"branch": 3, "at": "q = (0, 1/5, 0)", "equivalent_wavevectors": 2, "frequency_cm-1": 53, "speed_km_per_s": 6.4, "lifetime_ps": 14, "percent_of_heat": 3.4}, {"branch": 3, "at": "q = (1/5, 0, 0)", "equivalent_wavevectors": 2, "frequency_cm-1": 48, "speed_km_per_s": 6.5, "lifetime_ps": 14, "percent_of_heat": 3.1}, {"branch": 3, "at": "q = (0, 0, 1/7)", "equivalent_wavevectors": 2, "frequency_cm-1": 56, "speed_km_per_s": 5.5, "lifetime_ps": 13, "percent_of_heat": 3.0}, {"branch": 1, "at": "q = (1/5, 1/5, 1/7)", "equivalent_wavevectors": 8, "frequency_cm-1": 47, "speed_km_per_s": 3.4, "lifetime_ps": 11, "percent_of_heat": 2.5}, {"branch": 2, "at": "q = (0, 1/5, 1/7)", "equivalent_wavevectors": 4, "frequency_cm-1": 45, "speed_km_per_s": 3.5, "lifetime_ps": 16, "percent_of_heat": 2.4}, {"branch": 3, "at": "q = (1/5, 1/5, 0)", "equivalent_wavevectors": 4, "frequency_cm-1": 69, "speed_km_per_s": 5.8, "lifetime_ps": 7.0, "percent_of_heat": 2.4}, {"branch": 2, "at": "q = (1/5, 1/5, 0)", "equivalent_wavevectors": 4, "frequency_cm-1": 42, "speed_km_per_s": 3.8, "lifetime_ps": 16, "percent_of_heat": 2.4}, {"branch": 2, "at": "q = (1/5, 1/5, 1/7)", "equivalent_wavevectors": 8, "frequency_cm-1": 55, "speed_km_per_s": 3.6, "lifetime_ps": 8.5, "percent_of_heat": 2.3}], "heat_capacity_weighted_anharmonic_linewidth_percent_of_frequency": 2.7, "cubic_forces_at_classical_thermal_displacements_percent_of_harmonic": 19, "four_phonon_percent_of_heat_carrying_phonons_scattering": 6, "tunnelling_percent_of_conductivity": 19}, "ground_state": {"method": "r²SCAN", "program": "dft", "energy_above_hull_meV_per_atom": 72, "magnetic_order": "none"}, "notes_on_the_results": {"notes": ["The conductivity would be 5% higher without four-phonon scattering, and unchanged in the relaxation-time approximation.", "Our own correction for the longest sound waves, which phono3py's mesh samples poorly, gives 13% of the conductivity.", "The grains' walls are taken to scatter every phonon. The conductivity in grains includes 0.82 W/(m K) of tunnelling, which was calculated again with the walls' scattering added to the modes' widths. The values by axis within one grain include tunnelling.", "Tunnelling isn't calculated again for the mean values without four-phonon scattering and with one isotope of each element, but is held at 0.82 W/(m K).", "By the fitted force constants, the lowest optical mode at Γ is 94 cm⁻¹, moving the atoms mostly along b, with 63% of its kinetic energy on Sn, 14% on F, 12% on O and 10% on Al; and the lowest mode of the waves that double the cell, at q = (1/2, 0, 0), is 59 cm⁻¹, moving the atoms mostly along c, with 45% of its kinetic energy on Sn, 20% on O, 18% on Al and 17% on F. A mode can be low because its atoms are heavy, so these shares needn't show which atom is held most loosely.", "A separate calculation of its harmonic spectrum, by frozen waves, found no imaginary mode at its own wavevectors."]}, "run_times": {"this_property": ["Drawing of randomly displaced supercells: 3 s on 4 vCPUs (AMD EPYC).", "r²SCAN single point, 44 runs: from 8 s (180 atoms, 1 k-point) to 63 s (144 atoms, 4 k-points) on 16 vCPUs, summing to 13 min.", "r²SCAN DFPT permittivity and Born charges with their ground state (36 atoms, 24 k-points, further k-points of its own for the field's response): 23 s on 16 vCPUs (AMD EPYC).", "phono3py and FourPhonon, phonon Boltzmann transport with three-phonon scattering and randomly sampled four-phonon processes, after a fit of force constants to given forces (36 atoms, 175 three-phonon q-points): 8.2 min on 16 vCPUs (AMD EPYC).", "Together these used 5.6 vCPU-hours."]}}